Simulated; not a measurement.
{"formula": "KV6O11", "space_group": "P2_1", "property": "electric field gradients and quadrupole couplings", "method": {"name": "r²SCAN+U (U = 1 eV on V)", "program": "dft", "known_error": "In our tests on 74 crystals, none a known magnet or with a U, 83 quadrupole couplings lay typically 10% from the measured ones, but small ones can be far off, and in four salts with nearly degenerate d orbitals Fe's Mössbauer splittings were mostly 1.6 to 3 times too large."}, "notes": ["The gradients are for atoms at rest. Vzz is the tensor's principal value of largest size. A coupling is the size of eQVzz/h, for the isotope's tabulated quadrupole moment Q (Stone, IAEA, INDC(NDS)-0833, 2021). A site's number counts its element's sites in the structure's order.", "The gradients are those of the magnetic state, whose order, uneven filling of the orbitals or slight distortion can give a site a gradient or an asymmetry that the structure's symmetry forbids. Where it makes a site's atoms differ, the largest is given. An NQR line leaves out the hyperfine field of that order, which would split it.", "The remaining notes are on the crystal's structure and ground state.", "In our tests on oxides, the gap in r²SCAN with a U missed measured ones by 0.5 eV on average, and was about as often too wide as too narrow.", "r²SCAN+U can choose the wrong magnetic order, or give one to a crystal that really has none.", "With a U, an order of the d orbitals can distort a crystal far more than it really does."], "caution": "Some of these results are doubtful; see the notes after them.", "structure": {"cell": {"a": 5.724, "b": 13.165, "c": 5.804, "beta": 119.03}, "sites": [["K", "2a", 0.1682, 0, 0.3344], ["V", "2a", 0.0032, 0.2503, 0.4933], ["V", "2a", 0.0072, 0.7521, 0.0138], ["V", "2a", 0.167, 0.5018, 0.3343], ["V", "2a", 0.486, 0.2505, 0.4914], ["V", "2a", 0.4979, 0.6056, 0.9962], ["V", "2a", 0.4981, 0.8977, 0.9989], ["O", "2a", 0.1509, 0.673, 0.8322], ["O", "2a", 0.1619, 0.3259, 0.8343], ["O", "2a", 0.1624, 0.3399, 0.3161], ["O", "2a", 0.1697, 0.6632, 0.3304], ["O", "2a", 0.1997, 0.0003, 0.8559], ["O", "2a", 0.3225, 0.1733, 0.169], ["O", "2a", 0.325, 0.8262, 0.6435], ["O", "2a", 0.3323, 0.8258, 0.1691], ["O", "2a", 0.3338, 0.172, 0.6564], ["O", "2a", 0.3377, 0.4991, 0.6749], ["O", "2a", 0.3439, 0.5001, 0.1431]], "relaxed_in": "r²SCAN+U (U = 1 eV on V)", "starting_structure": "a calculated one from the Materials Project"}, "values": {"sites": {"K": {"Vzz_1e21_V_per_m2": -1.38, "asymmetry": 0.04, "isotope": "39K", "quadrupole_coupling_size_MHz": 2.02, "highest_NQR_line_MHz": 1.01}, "V1": {"Vzz_1e21_V_per_m2": -2.92, "asymmetry": 0.94, "Vzz_axis": "at 69° to its shortest bond (to O)", "isotope": "51V", "quadrupole_coupling_size_MHz": 3.67, "highest_NQR_line_MHz": 0.712}, "V2": {"Vzz_1e21_V_per_m2": -6.75, "asymmetry": 0.35, "Vzz_axis": "at 64° to its shortest bond (to O)", "isotope": "51V", "quadrupole_coupling_size_MHz": 8.49, "highest_NQR_line_MHz": 1.8}, "V3": {"Vzz_1e21_V_per_m2": -7.87, "asymmetry": 0.28, "Vzz_axis": "along a", "isotope": "51V", "quadrupole_coupling_size_MHz": 9.9, "highest_NQR_line_MHz": 2.1}, "V4": {"Vzz_1e21_V_per_m2": 3.1, "asymmetry": 0.77, "Vzz_axis": "at 39° to its shortest bond (to O)", "isotope": "51V", "quadrupole_coupling_size_MHz": 3.9, "highest_NQR_line_MHz": 0.783}, "V5": {"Vzz_1e21_V_per_m2": 5.57, "asymmetry": 0.89, "Vzz_axis": "at 63° to its shortest bond (to O)", "isotope": "51V", "quadrupole_coupling_size_MHz": 7.01, "highest_NQR_line_MHz": 1.37}, "V6": {"Vzz_1e21_V_per_m2": -4.53, "asymmetry": 0.56, "Vzz_axis": "towards a neighbouring O", "isotope": "51V", "quadrupole_coupling_size_MHz": 5.7, "highest_NQR_line_MHz": 1.18}, "O1": {"Vzz_1e21_V_per_m2": -2.82, "asymmetry": 0.83, "isotope": "17O", "quadrupole_coupling_size_MHz": 1.75, "highest_NQR_line_MHz": 0.475}, "O2": {"Vzz_1e21_V_per_m2": -2.6, "asymmetry": 0.69, "isotope": "17O", "quadrupole_coupling_size_MHz": 1.61, "highest_NQR_line_MHz": 0.448}, "O3": {"Vzz_1e21_V_per_m2": 2.32, "asymmetry": 0.38, "isotope": "17O", "quadrupole_coupling_size_MHz": 1.44, "highest_NQR_line_MHz": 0.42}, "O4": {"Vzz_1e21_V_per_m2": 2.53, "asymmetry": 0.22, "isotope": "17O", "quadrupole_coupling_size_MHz": 1.57, "highest_NQR_line_MHz": 0.466}, "O5": {"Vzz_1e21_V_per_m2": 4.63, "asymmetry": 0.23, "isotope": "17O", "quadrupole_coupling_size_MHz": 2.87, "highest_NQR_line_MHz": 0.851}, "O6": {"Vzz_1e21_V_per_m2": -2.51, "asymmetry": 0.85, "isotope": "17O", "quadrupole_coupling_size_MHz": 1.56, "highest_NQR_line_MHz": 0.422}, "O7": {"Vzz_1e21_V_per_m2": 2.68, "asymmetry": 0.78, "isotope": "17O", "quadrupole_coupling_size_MHz": 1.66, "highest_NQR_line_MHz": 0.455}, "O8": {"Vzz_1e21_V_per_m2": -2.43, "asymmetry": 0.52, "isotope": "17O", "quadrupole_coupling_size_MHz": 1.5, "highest_NQR_line_MHz": 0.431}, "O9": {"Vzz_1e21_V_per_m2": -3.0, "asymmetry": 0.46, "isotope": "17O", "quadrupole_coupling_size_MHz": 1.86, "highest_NQR_line_MHz": 0.537}, "O10": {"Vzz_1e21_V_per_m2": -2.92, "asymmetry": 0.98, "isotope": "17O", "quadrupole_coupling_size_MHz": 1.81, "highest_NQR_line_MHz": 0.48}, "O11": {"Vzz_1e21_V_per_m2": 4.62, "asymmetry": 0.13, "isotope": "17O", "quadrupole_coupling_size_MHz": 2.86, "highest_NQR_line_MHz": 0.856}}}, "ground_state": {"method": "r²SCAN+U", "program": "dft", "energy_above_hull_meV_per_atom": 10, "magnetic_order": "ferromagnetic"}, "notes_on_the_results": {"notes": ["By Löwdin's projections, V2's d orbitals hold 3.17 electrons, and dxy + dx²−y² − (dxz + dyz)/2 − dz² is −0.36, with z along the axis of Vzz; V3's d orbitals hold 3.20 electrons, and dxy + dx²−y² − (dxz + dyz)/2 − dz² is −0.42, with z along the axis of Vzz; V5's d orbitals hold 3.23 electrons, and dxy + dx²−y² − (dxz + dyz)/2 − dz² is +0.28, with z along the axis of Vzz. These counts move charge from anions to cations, so they compare only between sites with like neighbours, and to about 0.03 electron. A positive imbalance makes Vzz more positive, but uneven p orbitals, which aren't counted, often outweigh it.", "Where the asymmetry is near 1, Vzz's sign and axis say little.", "The remaining notes are on the crystal's structure and ground state.", "The crystal's structure is within 0.1 Å of space group Cmc2_1.", "The crystal's relaxation began in space group P6_3/mmc with 36 atoms in the primitive cell, and didn't keep that symmetry.", "The electrons with a U may settle in several states, and this is the lowest that a search found in this cell."]}, "run_times": {"this_property": ["r²SCAN+U single point with electric field gradients (36 atoms, 144 k-points, spin-polarised): 3.6 min on 16 vCPUs (AMD EPYC).", "r²SCAN+U single point (36 atoms, 144 k-points, spin-polarised): 5.0 min on 16 vCPUs (AMD EPYC).", "Together these used 2.3 vCPU-hours."]}}